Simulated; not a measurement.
{"formula": "Sr2CaAg2Al7", "space_group": "R-3m", "property": "optical response and colour of a metal", "method": {"name": "r²SCAN", "program": "dft", "known_error": "In our tests on 21 metals, its reflectance near 633 nm missed the measured one by 4 percentage points in the median, but by 19 to 28 in copper, TiN and AuAl₂, and in an earlier test by 38 in VN."}, "notes": ["The spectrum is that of independent particles, without local fields or spin–orbit coupling. The free electrons' damping isn't calculated, but taken as 0.1 eV. The transitions between bands are smeared by 0.1 eV, and their lifetimes, which would smooth peaks and dips, are left out.", "A reflectance is a flat surface's at normal incidence, and the colour is that of its mirror reflection in daylight. They and ε are means over polarisations. The film is free-standing and has that mean ε, and the sunlight is AM1.5G. The sphere is far smaller than the wavelength, and a value for a range is a mean over photon energy. The dip is the lowest clear local minimum from 390 to 750 nm, and its place is only rough.", "The lowest plasmon is taken as the first energy at which ε₁ rises through zero with an ε₂ under 2, or under 5 if that zero is sharp. The strongest peak of energy loss can lie far higher. Over 8 eV ε₁ often grazes zero, so the plasmon can be many eV wide, and another zero could have counted. Its energy hasn't been tested against measurement."], "values": {"unscreened_plasma_energy_of_free_electrons_eV": 4.64, "least_unscreened_plasma_energy_over_polarisations_eV": 3.83, "polarisation_of_plasmon_and_onset": "across c", "lowest_plasmon_eV": 12.19, "interband_onset_eV": null, "reflectance_percent": {"450 nm": 58, "550 nm": 58, "633 nm": 62, "650 nm": 63}, "permittivity_at_633_nm": {"ε1": -8.4, "ε2": 20}, "dip_in_reflectance": {"wavelength_nm": 400, "reflectance_percent": 54}, "interband_ε2": {"0.5 eV": 75, "0.75 eV": 41, "1 eV": 30, "1.25 eV": 22, "1.5 eV": 22, "2 eV": 19, "3 eV": 12, "5 eV": 4.0}, "plasmonic_quality_−ε1/ε2_at_633_nm": 0.41, "colour_CIELAB": {"L*": 81, "a*": 1, "b*": 1, "C*": 1}, "sunlight_absorbed_by_an_opaque_piece_percent": 36, "daylight_through_a_10_nm_film_percent": 23, "width_of_hyperbolic_range_eV": 0.0, "absorption_of_a_small_sphere_in_water_um2_per_um3": {"400 to 700 nm": 16, "700 to 1350 nm": 5.5}, "mean_interband_ε2_from_800_to_2500_nm": 34}, "structure": {"cell": {"a": 5.71, "c": 27.244}, "sites": [["Sr", "6c", 0, 0, 0.1432], ["Ca", "3a", 0, 0, 0], ["Ag", "6c", 0, 0, 0.3356], ["Al", "3b", 0, 0, 0.5], ["Al", "18h", 0.1644, 0.8356, 0.2539]], "relaxed_in": "r²SCAN", "starting_structure": "a calculated one from the Open Quantum Materials Database"}, "ground_state": {"method": "r²SCAN", "program": "dft", "energy_above_hull_meV_per_atom": 38, "magnetic_order": "none"}, "notes_on_the_results": {"notes": ["The free electrons' plasma energy is 4.64 eV (5.0 across c and 3.8 along c). The plasmon is given for light polarised across c, where the crystal conducts best. With the transitions between bands, the lowest plasmon lies at 12.19 eV, where that polarisation's ε₁ rises through zero and ε₂, with the free electrons' part, is 0.50.", "For light polarised across c, the ε₂ of the transitions between bands is already over 1 at 0.3 eV, the lowest energy that is looked at, so no onset is given. A clear window, in which it stays under 1 just above the plasmon, is looked for only where the plasmon lies under 5 eV.", "At 633 nm, depending on the polarisation, it reflects 59% across c and 69% along c, a contrast of 10 points.", "The absorption of a small sphere of it in water has no strong, clear peak between 0.5 and 5 eV, but rises to 114 μm² per μm³ by 5 eV. The sphere's plasmon needs ε₁ near −3.5 and a small ε₂.", "From 1.42 eV to 1.70 eV, ε₁ is negative for one polarisation and positive for another. But to count as hyperbolic it has to be larger in size than ε₂ in both, and no such range is 0.05 eV wide. Within that stretch it comes nearest at 1.52 eV, where ε is −5.3 + 20i across c and 3.8 + 28i along c."]}, "run_times": {"this_property": ["r²SCAN single point with independent-particle optics (12 atoms, 256 k-points, 135 bands, k·p interpolation between the k-points): 86 s on 4 vCPUs (AMD EPYC)."]}}